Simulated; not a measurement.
{"formula": "Sc6As2TeS3", "space_group": "C2/m", "property": "electric field gradients and quadrupole couplings", "method": {"name": "r²SCAN", "program": "dft", "known_error": "In our tests on 74 crystals, 83 quadrupole couplings of various elements lay typically 10% from the measured ones, and within 25% four times in five, though small ones can be far off."}, "notes": ["The gradients are for atoms at rest. Vzz is the tensor's principal value of largest size. A coupling is the size of eQVzz/h, for the isotope's tabulated quadrupole moment Q (Stone, IAEA, INDC(NDS)-0833, 2021). A site's number counts its element's sites in the structure's order.", "Spin–orbit coupling is left out, which can move the gradients at and beside Te. In our tests it moved some heavy elements' by next to nothing, and Bi's in Bi₂Se₃ by over half."], "caution": "Some of these results are doubtful; see the notes after them.", "structure": {"cell": {"a": 16.688, "b": 3.818, "c": 7.689, "beta": 103.25}, "sites": [["Sc", "4i", 0.1671, 0, 0.5833], ["Sc", "4i", 0.1782, 0, 0.091], ["Sc", "4i", 0.5003, 0, 0.2831], ["As", "4i", 0.3333, 0, 0.6674], ["Te", "2a", 0, 0, 0], ["S", "2c", 0, 0, 0.5], ["S", "4i", 0.3364, 0, 0.1677]], "relaxed_in": "r²SCAN", "starting_structure": "a calculated one from the Alexandria database"}, "values": {"sites": {"Sc1": {"Vzz_1e21_V_per_m2": 0.29, "asymmetry": 0.88, "isotope": "45Sc", "quadrupole_coupling_size_MHz": 1.55, "highest_NQR_line_MHz": 0.304}, "Sc2": {"Vzz_1e21_V_per_m2": 0.32, "asymmetry": 0.14, "isotope": "45Sc", "quadrupole_coupling_size_MHz": 1.68, "highest_NQR_line_MHz": 0.359}, "Sc3": {"Vzz_1e21_V_per_m2": 0.47, "asymmetry": 0.87, "isotope": "45Sc", "quadrupole_coupling_size_MHz": 2.51, "highest_NQR_line_MHz": 0.494}, "As": {"Vzz_1e21_V_per_m2": 0.61, "asymmetry": 0.84, "Vzz_axis": "at 49° to its shortest bond (to Sc)", "isotope": "75As", "quadrupole_coupling_size_MHz": 4.61, "highest_NQR_line_MHz": 2.56}, "Te": {"Vzz_1e21_V_per_m2": 2.43, "asymmetry": 0.83}, "S1": {"Vzz_1e21_V_per_m2": 2.03, "asymmetry": 0.58, "isotope": "33S", "quadrupole_coupling_size_MHz": 3.41, "highest_NQR_line_MHz": 1.8}, "S2": {"Vzz_1e21_V_per_m2": -1.68, "asymmetry": 0.07, "isotope": "33S", "quadrupole_coupling_size_MHz": 2.81, "highest_NQR_line_MHz": 1.41}}}, "ground_state": {"method": "r²SCAN", "program": "dft", "energy_above_hull_meV_per_atom": 54, "magnetic_order": "none"}, "notes_on_the_results": {"notes": ["By Löwdin's projections, As's p orbital along the axis of Vzz holds 1.40 electrons, and the two across it 1.39 each on average. These counts move charge from anions to cations, so they compare only between sites with like neighbours, and to about 0.03 electron. In our tests an imbalance of under 0.2 electron followed the gradient poorly.", "At Sc1, Sc2, Sc3, Te, S1 and S2, a coarser mesh of k-points may change the gradient by up to a quarter, or by 0.04 × 10²¹ V/m² where it is small.", "Where the asymmetry is near 1, Vzz's sign and axis say little."]}, "run_times": {"this_property": ["r²SCAN single point with electric field gradients, 2 runs (12 atoms): 14 s (450 k-points) and 29 s (972 k-points) on 16 vCPUs (AMD EPYC).", "r²SCAN single point (12 atoms, 450 k-points): 23 s on 16 vCPUs (AMD EPYC).", "Together these used 18 vCPU-minutes."]}}